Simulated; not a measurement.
{"formula": "LuTaO4", "space_group": "C2/c", "property": "point defect", "of": {"defect": "W on Ta's site"}, "method": {"name": "r²SCAN supercell at one k-point, searched from several starting structures in PBEsol, relaxed in VASP, given its energies by single points in our DFT code, corrected for its size, and set against HSE06's band edges", "program": "VASP 6.6.1 for the supercells' structures, with our DFT code for their energies, our DFT code for the band edges and the permittivity, and pydefect 0.10.1 for the correction", "known_error": "Twenty donors' levels were 0.15 eV from measured ones on average, but the seven deeper than 0.1 eV were 0.4 off and the worst 1.4; formation energies were 0.5 eV off for Schottky and Frenkel pairs, nearly all in halides, and a like calculation of neutral oxygen vacancies was 0.8 eV off. All those tests but the oxygen vacancies' had VASP's energies for the supercells, and not our DFT code's. The cells weren't relaxed again in our DFT code, which would usually change the energies only slightly. A capture's relaxation and emission peak are more sensitive to that."}, "notes": ["Charges from +1 to −1 were calculated, in a supercell of 60 atoms whose images lie 9.7 Å apart. There, at one mean-value k-point, away from Γ, VASP relaxed nine defect structures with PBEsol, and then, with r²SCAN, the best at each charge that the defect held. A relaxation stops, often at its first step in the second functional, once it is predicted to gain under 4 meV more in the first or 8 meV in the second, and that gain is counted. One that runs out of steps may have up to 50 meV left. The size correction (after Kumagai and Oba) uses a static permittivity of 14 to 29 by axis.", "Where W has a partly filled d or f shell, its levels are less sure, since r²SCAN misplaces such a shell.", "Each charge's spin was chosen in PBEsol, at a k-point that splits degenerate levels, so a higher one may be the true one. Only the nearest neighbours are listed, so longer bonds may be left out. In such a compound of Ta, HSE06's gap may be too wide as well as too narrow, and the levels' depths err with it. The edges' error also passes into the formation energies of charged states, and of those with a shallow or localised carrier.", "The remaining notes are on the crystal's structure and ground state.", "In a wide-gap oxide of Ti, V, Nb, Ta, Mo or W, the gap in r²SCAN is typically 0 to 15% below the measured edge of absorption, by our tests."], "caution": "Some of these results are doubtful; see the notes after them.", "values": {"host_band_gap_eV": 5.72, "stable_charges": [1, 0, -1], "transition_levels": [{"charges": "+1/0", "above_valence_band_eV": 3.94, "below_conduction_band_eV": 1.78}, {"charges": "0/-1", "above_valence_band_eV": 4.67, "below_conduction_band_eV": 1.05}], "formation_energy_with_fermi_level_at_valence_band_top_eV": {"+1": -3.46, "0": 0.48, "-1": 5.15}, "formation_energy_with_fermi_level_in_mid_gap_eV": -0.6, "growth_for_these_energies": {"favours_the_defect": "most", "chemical_potentials_from_elements_at_0_K_eV": {"W": 0.0, "Ta": -3.21}, "in_equilibrium_with": ["solid WO₂ from the Materials Project", "solid Lu₂WO₆ from the Materials Project"]}, "unpaired_electrons": {"+1": 0, "0": 1, "-1": 2}, "capture_of_a_carrier": {"charge_before": 0, "captures": "hole", "zero_phonon_line_eV": 3.94, "relaxation_energy_eV": 0.94, "mean_phonon_energy_meV": 82, "huang_rhys_factor": 11.4, "classical_barrier_to_nonradiative_capture_eV": 2.41, "emission_peak_if_radiative_eV": 3.0, "emission_width_at_300_K_eV": 0.68}}, "structure": {"cell": {"a": 6.918, "b": 10.831, "c": 5.025, "beta": 131.04}, "sites": [["Lu", "4e", 0, 0.1314, 0.25], ["Ta", "4e", 0, 0.6033, 0.25], ["O", "8f", 0.1612, 0.2887, 0.6608], ["O", "8f", 0.246, 0.4684, 0.2173]], "relaxed_in": "r²SCAN", "starting_structure": "a calculated one from the Materials Project"}, "ground_state": {"method": "r²SCAN", "program": "our DFT code", "energy_above_hull_meV_per_atom": 0, "magnetic_order": "none"}, "notes_on_the_results": {"notes": ["Aligned by the mean electrostatic potential, HSE06's valence-band top lies 0.74 eV below r²SCAN's, and its conduction-band bottom 0.37 eV above r²SCAN's, whose gap is 4.60 eV with the supercell's settings. These values leave out spin–orbit coupling, which narrows the ground state's gap by 0.05 eV. Unless it is said below, a deep level stays put while those edges move, so its depth changes by that edge's shift.", "The formation energies and levels are from single points in our DFT code with r²SCAN, at the same k-point, on the structures that VASP relaxed: the perfect cell's and the defect's at charges of +1, 0 and −1. The elements' energies are our DFT code's too, as the chemical potentials are. The structures, the spins, the orbitals that decide which states count and the relaxation that follows a capture are VASP's. So are r²SCAN's own gap and band edges above, and the energy by which the perfect crystal traps a carrier, which therefore compares only roughly with the energies here.", "At a charge of +1, it has 4 O at 1.79 to 1.87 Å, where Ta had 4 O at 1.86 to 1.94 Å. At a charge of 0, with one unpaired electron and 84% of the atoms' spin on one W, it has 4 O at 1.86 to 1.92 Å, where Ta had 4 O at 1.86 to 1.94 Å. At a charge of −1, with two unpaired electrons and 84% of the atoms' spin on one W, it has 6 O at 1.94 to 2.32 Å, where Ta had 6 O at 1.86 to 2.33 Å.", "At a charge of 0 the defect can capture a hole from the valence-band top, which frees 3.94 eV. The atoms then move, by 1.7 amu^½ Å in mass-weighted distance, and give 0.94 eV to phonons, so the emission peaks at 3.00 eV. Of that relaxation, 0.37 eV is the correction for the cell's size, mostly for the ions' polarisation beyond it. The motion and its forces are only those within the cell. By the forces that set off that motion, the phonons' mean energy is 82 meV, and so the Huang–Rhys factor is 11. That makes the band 0.65 eV wide at half its height in the cold, and 0.68 eV at 300 K. The two states' parabolas cross 2.4 eV up, which is the classical barrier to capture without light. Any error in HSE06's gap passes into these energies. Stiff modes rule the phonons' mean energy, so the Huang–Rhys factor is a lower bound. The hole is taken from its band's edge, though by this method it first traps itself in this crystal, by 0.37 eV, which would lower the zero-phonon line by as much. In our tests in GaN, this method's emission peaks were 0.15 to 0.9 eV too low.", "O₂ is taken as no richer than at 1000 K and 1 bar, and all else is at 0 K. With the Fermi level less than 3.46 eV above the valence-band top, or less than 0.57 eV below the conduction-band bottom, its energy is below zero, so it would form until it had pushed the Fermi level back.", "Another form of this crystal is 3 meV per atom lower, so this one may be unstable to a distortion that this supercell can't hold."]}, "run_times": {"this_property": ["Our DFT code, r²SCAN single point, 5 runs: from 8 s (12 atoms, 75 k-points) to 93 s (60 atoms, 1 k-point) on 4 vCPUs, summing to 6.0 min.", "Our DFT code, HSE06 single point with band energies (12 atoms, 45 k-points, bands at 4 k-points): 45 s on 16 vCPUs (AMD EPYC).", "Our DFT code, r²SCAN single point with band energies (12 atoms, 147 k-points, bands at 4 k-points): 12 s on 4 vCPUs (AMD EPYC).", "Our DFT code, r²SCAN DFPT Γ-point phonons, permittivity and Born charges with their ground state (12 atoms, 75 k-points, further k-points of its own for the field's response): 20 s on 16 vCPUs (AMD EPYC).", "pydefect, finite-size charge corrections, 11 runs: 2 to 3 s each on 4 vCPUs (AMD EPYC), summing to 30 s.", "Its runs, timed or not, include those on the perfect crystal, and any on an element, but not those behind its hull of competing phases."]}}